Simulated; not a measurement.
{"material": "Pb(111) on Ta₂O₅(100) (B-type pentoxide structure)", "family": "metal films on oxides and halides", "design": {"metal": "Pb(111)", "substrate": "Ta2O5(100)"}, "interface": "Pb(111) on Ta₂O₅(100) (B-type pentoxide structure)", "metal_structure": "fcc", "model": "A clean film on a clean face, at 0 K. It is strained to a common cell with at least six of its atoms to a layer, and never to a smaller one or a multiple of that, even where the two lattices match, so it usually meets the face at many different sites. The work of adhesion is the work to part them, or twice the metal's surface energy if that is less. The contact angle follows from it by the Young–Dupré equation.", "method": "r²SCAN+rVV10 with PAW at 450 eV, in the DFT code. The learned potential PET-MAD searched for the face's reconstruction and the film's placing, and DFT relaxed the lowest that it found, with the ceramic's lower half held and the film's outer layers rigid. There is no dipole correction. Each material's crystal and surface energy, and an insulator's band edges, were calculated once beforehand, and aren't among this design's timed runs.", "check_against_measurements": {"summary": "The work of adhesion was compared with published wetting, mostly read at second hand (Harding 1970, Ogino 1973, Li 1992, Gladkikh 2015, and others). Nearly all is of liquid drops, whose works were divided by 0.78, the median ratio of the liquids' measured tensions to the calculated surface energies. On 46 pairs, changes were 0.73 J/m² off, against 0.84 for predicting none, but changes of substrate alone were no better than predicting none, and Fe, Co and Ni on silica came out about 1 J/m² too low. So the least change is supported only for a change of metal. A single contact angle, fitted to all pairs, does better, at 0.60. Pairs that reacted in the laboratory were left out, though some are allowed here, such as Ti on MgO. The angle was not scored, and the height and the barrier are unchecked. Three pairs that were found later, on Y₂O₃ and BaTiO₃, were missed by 0.4 to 0.6 J/m², and leave those figures nearly as they are. Only 16 of the listed crystals were compared, so the rest are unchecked, as are films of Sb, Bi and compounds.", "properties": {"work of adhesion": {"bar": "missed, with an error in a change of 0.73 J/m² where at most 0.45 was allowed, and 73% of signs right where 80% were needed", "least_change_taken_as_resolved": "0.8 J/m²"}}, "failed": {"a work of adhesion's change between two substrates": "an error in a change of 0.68 J/m², against a bar of 0.45 and 0.60 for predicting no change"}}, "warnings": ["A barrier below about 1 eV may be no barrier at all, since r²SCAN's Fermi level stops near its own conduction edge, which lies up to 0.8 eV below HSE06's.", "There is no Hubbard U, and no spin unless the metal is a magnet, so electrons that pass to the oxide's cations are poorly described."], "work_of_adhesion_J_per_m2": 0.42, "work_to_part_J_per_m2": 0.42, "work_to_part_before_sides_relax_J_per_m2": 0.44, "work_to_part_by_PET_MAD_J_per_m2": 0.27, "given_back_as_sides_relax_J_per_m2": {"film": 0.01, "ceramic": 0.01}, "contact_angle_degrees": 95, "metal_surface_energy_J_per_m2": 0.47, "ceramic_surface_energy_mean_of_both_faces_J_per_m2": 1.26, "first_layer_above_highest_ceramic_atom_angstrom": 2.77, "first_layer_to_nearest_ceramic_atom": {"Pb–O": {"least_angstrom": 2.86, "mean_angstrom": 3.23, "film_atoms": 10, "film_atoms_near_the_least": 5, "near_means_within_angstrom": 0.35}, "Pb–Ta": {"least_angstrom": 3.67, "mean_angstrom": 3.92, "film_atoms": 10, "film_atoms_near_the_least": 6, "near_means_within_angstrom": 0.35}}, "in_the_top_angstrom_of_a_cell_of_the_bare_face": "4 O and 2 Ta", "area_angstrom2": 106.8, "film_principal_strains": [0.0476, -0.0403], "angle_as_laid_between_film_shortest_in_plane_bond_and_face_shortest_repeat_degrees": 9.2, "k_mesh": [4, 2, 1], "electron_barrier_with_HSE06_edges_eV": 0.44, "ceramic_HSE06_gap_on_its_mesh_eV": 4.79, "barrier_range_over_the_middle_atoms_eV": 0.07, "barrier_definition": "The bulk's HSE06 conduction edge, lined up on the electrostatic potential at the slab's middle atoms, less the slab's r²SCAN+rVV10 Fermi level. The range is the span of those atoms' line-ups. That span is between single sites of a thin, relaxed slab, and isn't the mean's error. In 173 test designs the innermost atoms alone moved the mean by at most about 0.25 eV.", "bulk_HSE06_and_r2SCAN_edges_seconds_on_16_CPUs": 100, "crystals": ["Ta₂O₅ is indexed in C2/c, with a = 12.782 Å, b = 4.846 Å, c = 5.512 Å, β = 104.2°, as DFT relaxed it. It started from the Crystallography Open Database's entry 1528678, of Nb2O5, which PET-MAD relaxed first."], "structure_relaxed_by_PET_MAD": {"cell_angstrom": [[4.846, 5.512, 0.0], [-9.691, 11.024, 0.0], [0.0, 0.0, 33.998]], "elements": ["O", "O", "O", "O", "O", "O", "O", "O", "Ta", "Ta", "Ta", "Ta", "Ta", "Ta", "Ta", "Ta", "O", "O", "O", "O", "O", "O", "O", "O", "O", "O", "O", "O", "O", "O", "O", "O", "O", "O", "O", "O", "O", "O", "O", "O", "Ta", "Ta", "Ta", "Ta", "Ta", "Ta", "Ta", "Ta", "O", "O", "O", "O", "O", "O", "O", "O", "O", "O", "O", "O", "O", "O", "O", "O", "Ta", "Ta", "Ta", "Ta", "Ta", "Ta", "Ta", "Ta", "O", "O", "O", "O", "O", "O", "O", "O", "O", "O", "O", "O", "O", "O", "O", "O", "O", "O", "O", "O", "O", "O", "O", "O", "Ta", "Ta", "Ta", "Ta", "Ta", "Ta", "Ta", "Ta", "O", "O", "O", "O", "O", "O", "O", "O", "Pb", "Pb", "Pb", "Pb", "Pb", "Pb", "Pb", "Pb", "Pb", "Pb", "Pb", "Pb", "Pb", "Pb", "Pb", "Pb", "Pb", "Pb", "Pb", "Pb", "Pb", "Pb", "Pb", "Pb", "Pb", "Pb", "Pb", "Pb", "Pb", "Pb", "Pb", "Pb", "Pb", "Pb", "Pb", "Pb", "Pb", "Pb", "Pb", "Pb"], "positions_angstrom": [[-4.699, 5.942, 5.5], [-4.699, 11.454, 5.5], [0.146, 0.429, 5.5], [0.146, 5.942, 5.5], [-0.143, 8.697, 5.5], [-4.989, 8.697, 5.5], [-4.989, 14.21, 5.5], [-0.143, 3.185, 5.5], [-3.766, 9.945, 6.303], [-8.612, 9.945, 6.303], [1.08, 4.433, 6.303], [-3.766, 4.433, 6.303], [-1.078, 7.189, 6.302], [-5.924, 7.189, 6.302], [-5.924, 12.701, 6.302], [-1.078, 1.677, 6.302], [-2.555, 8.439, 6.341], [-7.401, 8.439, 6.341], [2.29, 2.927, 6.341], [-2.555, 2.927, 6.341], [-2.287, 11.194, 6.339], [-7.133, 11.194, 6.339], [2.558, 5.682, 6.339], [-2.287, 5.682, 6.339], [-4.359, 10.042, 8.094], [-4.359, 15.554, 8.094], [0.487, 4.53, 8.094], [0.487, 10.042, 8.094], [-0.487, 7.285, 8.094], [-5.333, 7.285, 8.094], [-5.333, 12.797, 8.094], [-0.487, 1.773, 8.094], [-2.145, 9.157, 9.439], [-6.991, 9.157, 9.439], [2.701, 3.645, 9.439], [-2.145, 3.645, 9.439], [-2.701, 6.401, 9.439], [-2.701, 11.913, 9.439], [-7.547, 11.913, 9.439], [2.145, 6.401, 9.439], [-1.196, 7.629, 9.828], [-6.042, 7.629, 9.828], [-6.042, 13.141, 9.828], [-1.196, 2.117, 9.828], [-3.649, 10.385, 9.827], [-8.495, 10.385, 9.827], [1.196, 4.873, 9.827], [-3.649, 4.873, 9.827], [-0.35, 5.832, 10.637], [-0.35, 11.344, 10.637], [-5.196, 11.344, 10.637], [4.496, 5.832, 10.637], [-4.496, 8.588, 10.637], [-4.496, 14.1, 10.637], [0.35, 3.076, 10.637], [0.35, 8.588, 10.637], [-2.076, 7.513, 11.776], [-2.078, 13.022, 11.772], [-6.925, 13.023, 11.775], [2.769, 7.512, 11.77], [-2.768, 10.268, 11.774], [-7.617, 10.271, 11.774], [2.077, 4.755, 11.77], [-2.768, 4.757, 11.772], [-1.214, 5.703, 12.534], [-1.212, 11.213, 12.536], [-6.063, 11.215, 12.544], [3.632, 5.699, 12.532], [-3.631, 8.462, 12.542], [-3.633, 13.968, 12.529], [1.211, 2.946, 12.536], [1.214, 8.458, 12.534], [-0.276, 9.693, 12.971], [-5.128, 9.695, 12.966], [-5.127, 15.207, 12.968], [-0.277, 4.185, 12.97], [-4.566, 6.94, 12.967], [-4.572, 12.452, 12.969], [0.276, 1.428, 12.969], [0.28, 6.94, 12.967], [-2.936, 8.827, 14.318], [-7.764, 8.817, 14.296], [1.934, 3.302, 14.305], [-2.904, 3.308, 14.302], [-1.927, 6.064, 14.304], [-1.926, 11.578, 14.299], [-6.77, 11.56, 14.324], [2.898, 6.066, 14.294], [-4.722, 10.428, 16.112], [-4.715, 15.949, 16.042], [0.141, 4.909, 16.082], [0.144, 10.421, 16.052], [-0.109, 7.663, 16.059], [-4.97, 7.665, 16.095], [-5.013, 13.192, 16.07], [-0.136, 2.16, 16.043], [-3.5, 8.913, 16.097], [-3.524, 14.411, 16.056], [1.346, 3.399, 16.072], [1.348, 8.922, 16.065], [-1.329, 6.16, 16.068], [-1.337, 11.671, 16.068], [-6.197, 11.655, 16.098], [3.51, 6.158, 16.053], [-2.536, 7.412, 16.922], [-2.58, 12.919, 16.89], [-7.431, 12.917, 16.955], [2.301, 7.416, 16.956], [-2.268, 10.171, 16.917], [-7.16, 10.152, 16.946], [2.577, 4.653, 16.922], [-2.28, 4.662, 16.936], [-4.564, 21.49, 19.83], [-7.019, 18.645, 19.668], [-10.4, 19.287, 19.808], [-7.956, 21.942, 19.725], [-11.34, 22.578, 19.945], [-14.678, 23.11, 19.876], [-8.95, 25.261, 19.934], [-12.22, 25.993, 19.765], [-6.03, 15.348, 19.722], [-3.572, 18.166, 19.724], [-3.025, 20.103, 22.555], [-5.461, 17.322, 22.549], [-8.842, 17.891, 22.576], [-6.409, 20.625, 22.551], [-9.799, 21.172, 22.602], [-13.22, 21.716, 22.635], [-7.381, 23.904, 22.594], [-10.804, 24.511, 22.652], [-14.179, 25.068, 22.569], [-11.768, 27.849, 22.587], [-6.254, 13.139, 25.638], [-3.832, 15.895, 25.638], [-7.224, 16.446, 25.638], [-4.801, 19.202, 25.638], [-8.193, 19.754, 25.638], [-11.585, 20.305, 25.638], [-5.77, 22.51, 25.638], [-9.162, 23.061, 25.638], [-12.554, 23.612, 25.638], [-10.131, 26.368, 25.638], [-4.316, 21.224, 28.498], [-6.739, 18.467, 28.498], [-10.131, 19.019, 28.498], [-7.708, 21.775, 28.498], [-11.1, 22.326, 28.498], [-14.492, 22.877, 28.498], [-8.677, 25.082, 28.498], [-12.069, 25.633, 28.498], [-5.77, 15.16, 28.498], [-3.347, 17.916, 28.498]]}, "structure_relaxed_by_DFT": {"cell_angstrom": [[4.846, 5.512, 0.0], [-9.691, 11.024, 0.0], [0.0, 0.0, 33.998]], "elements": ["O", "O", "O", "O", "O", "O", "O", "O", "Ta", "Ta", "Ta", "Ta", "Ta", "Ta", "Ta", "Ta", "O", "O", "O", "O", "O", "O", "O", "O", "O", "O", "O", "O", "O", "O", "O", "O", "O", "O", "O", "O", "O", "O", "O", "O", "Ta", "Ta", "Ta", "Ta", "Ta", "Ta", "Ta", "Ta", "O", "O", "O", "O", "O", "O", "O", "O", "O", "O", "O", "O", "O", "O", "O", "O", "Ta", "Ta", "Ta", "Ta", "Ta", "Ta", "Ta", "Ta", "O", "O", "O", "O", "O", "O", "O", "O", "O", "O", "O", "O", "O", "O", "O", "O", "O", "O", "O", "O", "O", "O", "O", "O", "Ta", "Ta", "Ta", "Ta", "Ta", "Ta", "Ta", "Ta", "O", "O", "O", "O", "O", "O", "O", "O", "Pb", "Pb", "Pb", "Pb", "Pb", "Pb", "Pb", "Pb", "Pb", "Pb", "Pb", "Pb", "Pb", "Pb", "Pb", "Pb", "Pb", "Pb", "Pb", "Pb", "Pb", "Pb", "Pb", "Pb", "Pb", "Pb", "Pb", "Pb", "Pb", "Pb", "Pb", "Pb", "Pb", "Pb", "Pb", "Pb", "Pb", "Pb", "Pb", "Pb"], "positions_angstrom": [[-4.699, 5.942, 5.5], [-4.699, 11.454, 5.5], [0.146, 0.429, 5.5], [0.146, 5.942, 5.5], [-0.143, 8.697, 5.5], [-4.989, 8.697, 5.5], [-4.989, 14.21, 5.5], [-0.143, 3.185, 5.5], [-3.766, 9.945, 6.303], [-8.612, 9.945, 6.303], [1.08, 4.433, 6.303], [-3.766, 4.433, 6.303], [-1.078, 7.189, 6.302], [-5.924, 7.189, 6.302], [-5.924, 12.701, 6.302], [-1.078, 1.677, 6.302], [-2.555, 8.439, 6.341], [-7.401, 8.439, 6.341], [2.29, 2.927, 6.341], [-2.555, 2.927, 6.341], [-2.287, 11.194, 6.339], [-7.133, 11.194, 6.339], [2.558, 5.682, 6.339], [-2.287, 5.682, 6.339], [-4.359, 10.042, 8.094], [-4.359, 15.554, 8.094], [0.487, 4.53, 8.094], [0.487, 10.042, 8.094], [-0.487, 7.285, 8.094], [-5.333, 7.285, 8.094], [-5.333, 12.797, 8.094], [-0.487, 1.773, 8.094], [-2.145, 9.157, 9.439], [-6.991, 9.157, 9.439], [2.701, 3.645, 9.439], [-2.145, 3.645, 9.439], [-2.701, 6.401, 9.439], [-2.701, 11.913, 9.439], [-7.547, 11.913, 9.439], [2.145, 6.401, 9.439], [-1.196, 7.629, 9.828], [-6.042, 7.629, 9.828], [-6.042, 13.141, 9.828], [-1.196, 2.117, 9.828], [-3.649, 10.385, 9.827], [-8.495, 10.385, 9.827], [1.196, 4.873, 9.827], [-3.649, 4.873, 9.827], [-0.35, 5.832, 10.637], [-0.35, 11.344, 10.637], [-5.196, 11.344, 10.637], [4.496, 5.832, 10.637], [-4.496, 8.588, 10.637], [-4.496, 14.1, 10.637], [0.35, 3.076, 10.637], [0.35, 8.588, 10.637], [-2.074, 7.529, 11.752], [-2.075, 13.039, 11.748], [-6.921, 13.04, 11.751], [2.771, 7.528, 11.747], [-2.77, 10.283, 11.753], [-7.618, 10.285, 11.749], [2.074, 4.77, 11.748], [-2.77, 4.771, 11.748], [-1.224, 5.732, 12.551], [-1.221, 11.245, 12.556], [-6.072, 11.245, 12.56], [3.623, 5.73, 12.547], [-3.62, 8.492, 12.563], [-3.623, 13.997, 12.546], [1.222, 2.975, 12.554], [1.223, 8.487, 12.551], [-0.275, 9.714, 12.952], [-5.123, 9.716, 12.95], [-5.123, 15.227, 12.95], [-0.274, 4.205, 12.951], [-4.569, 6.96, 12.95], [-4.572, 12.471, 12.951], [0.275, 1.447, 12.952], [0.276, 6.959, 12.951], [-2.929, 8.82, 14.316], [-7.753, 8.824, 14.287], [1.938, 3.305, 14.299], [-2.907, 3.314, 14.295], [-1.934, 6.066, 14.297], [-1.928, 11.581, 14.3], [-6.773, 11.571, 14.311], [2.901, 6.071, 14.287], [-4.693, 10.455, 16.057], [-4.694, 15.974, 16.008], [0.163, 4.937, 16.027], [0.162, 10.454, 16.023], [-0.145, 7.693, 16.013], [-4.999, 7.692, 16.066], [-5.026, 13.222, 16.014], [-0.153, 2.187, 16.021], [-3.511, 8.921, 16.11], [-3.526, 14.435, 16.058], [1.341, 3.412, 16.079], [1.332, 8.932, 16.071], [-1.326, 6.168, 16.073], [-1.338, 11.683, 16.086], [-6.179, 11.675, 16.097], [3.513, 6.175, 16.06], [-2.572, 7.388, 16.89], [-2.612, 12.91, 16.861], [-7.447, 12.907, 16.909], [2.26, 7.399, 16.885], [-2.245, 10.151, 16.887], [-7.121, 10.147, 16.888], [2.601, 4.642, 16.882], [-2.25, 4.64, 16.89], [-4.536, 21.38, 19.668], [-6.936, 18.643, 19.695], [-10.305, 19.208, 19.633], [-7.936, 21.914, 19.62], [-11.271, 22.542, 19.752], [-14.665, 23.053, 19.69], [-8.916, 25.226, 19.734], [-12.236, 25.856, 19.702], [-5.938, 15.331, 19.633], [-3.585, 18.051, 19.632], [-3.021, 20.089, 22.441], [-5.44, 17.324, 22.488], [-8.844, 17.874, 22.412], [-6.402, 20.665, 22.459], [-9.789, 21.167, 22.445], [-13.208, 21.729, 22.43], [-7.37, 23.954, 22.457], [-10.766, 24.49, 22.49], [-14.172, 25.029, 22.445], [-11.759, 27.818, 22.486], [-6.279, 13.177, 25.393], [-3.856, 15.933, 25.393], [-7.248, 16.484, 25.393], [-4.825, 19.241, 25.393], [-8.217, 19.792, 25.393], [-11.609, 20.343, 25.393], [-5.794, 22.548, 25.393], [-9.186, 23.099, 25.393], [-12.578, 23.65, 25.393], [-10.155, 26.406, 25.393], [-4.34, 21.262, 28.253], [-6.763, 18.506, 28.253], [-10.155, 19.057, 28.253], [-7.732, 21.813, 28.253], [-11.124, 22.364, 28.253], [-14.517, 22.915, 28.253], [-8.702, 25.12, 28.253], [-12.094, 25.672, 28.253], [-5.794, 15.198, 28.253], [-3.371, 17.954, 28.253]]}, "run_times": ["search of a film's placings with PET-MAD (152 atoms): 79 s on 16 vCPUs (AMD EPYC).", "r²SCAN+rVV10 relaxation of a slab, 5 runs (40 to 152 atoms): 68 to 766 s each on 16 vCPUs (AMD EPYC, Intel Xeon).", "r²SCAN+rVV10 levels of a slab (152 atoms): 108 s on 16 vCPUs (AMD EPYC)."]}